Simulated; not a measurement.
{"formula": "Os2Si3", "space_group": "Pbcn", "property": "relaxed structure and ground state", "method": {"name": "r²SCAN+D4", "program": "dft", "in_general": "The crystal is relaxed with density functional theory in a plane-wave PAW code, using r²SCAN+D4, with spin. That is r²SCAN, a meta-GGA functional, with the D4 correction for dispersion forces. DFT starts from a learned potential's guess (PET-MAD or PET-OMat) where that lies near the starting structure, and from the starting structure too where the guess goes far. A few collinear magnetic orders are tried wherever a moment survives, and the relaxation keeps the starting symmetry unless such an order lowers it. All this is at 0 K, for perfectly ordered crystals, without zero-point energy, spin–orbit coupling or a Hubbard U. D4 adds an attraction between pairs of atoms, whose strength goes by their elements, their numbers of neighbours and their estimated charges, and a term for triples. For many elements the pairs' strength can change abruptly with the number of neighbours, which put steps of up to 40 meV per atom in the energies of their measured crystals as we scaled the cells. Such steps turned up with Be, Na, Mg, K, Ca, Cr, Mn, Fe, Co, Ni, Rb, Sr, Tc, Ru, Pd, In, Sn, Cs, Ba, Eu, Re, Os, Tl and Pb, though seldom with some of them. Smaller ones, of up to about 7 meV per atom, also turned up with some of the other elements, most often Mo and W."}, "notes": ["The dispersion term of r²SCAN+D4 can change abruptly with an atom's number of neighbours. As we scaled measured crystals' cells, this put steps of up to 13 meV per atom in the energies of some with Os. We didn't check this crystal or its elements' references for such a step. One could make its cell and energy wrong."], "values": {"volume_Å3_per_atom": 13.91, "density_g_per_cm3": 11.09, "formation_energy_eV_per_atom": -0.474, "band_gap_eV": 0.95, "least_direct_gap_eV": 0.95, "magnetic_order": "none"}, "structure": {"cell": {"a": 11.157, "b": 8.944, "c": 5.577}, "sites": [["Os", "4c", 0, 0.0377, 0.25], ["Os", "4c", 0, 0.5769, 0.25], ["Os", "8d", 0.245, 0.1871, 0.2374], ["Si", "8d", 0.0741, 0.2049, 0.9427], ["Si", "8d", 0.1324, 0.3964, 0.3965], ["Si", "8d", 0.1805, 0.0635, 0.5894]], "relaxed_in": "r²SCAN+D4", "starting_structure": "a calculated one from the Materials Project", "before_relaxation": {"space_group": "Pbcn", "cell": {"a": 11.195, "b": 8.966, "c": 5.598}, "sites": [["Os", "4c", 0, 0.0371, 0.25], ["Os", "4c", 0, 0.577, 0.25], ["Os", "8d", 0.2448, 0.1872, 0.2374], ["Si", "8d", 0.0745, 0.2043, 0.9418], ["Si", "8d", 0.1312, 0.3951, 0.397], ["Si", "8d", 0.1809, 0.0633, 0.5894]]}}, "notes_on_the_results": {"notes": ["Relaxed Os₂Si₃: space group Pbcn, 40 atoms in the primitive cell, 13.91 Å³ per atom, 11.09 g/cm³", "Neighbours: Os1 has 8 Si at 2.38 to 2.77 Å and 4 Os (2 at 2.87 and 2 at 3.04 Å). Os2 has 6 Si (2 at 2.34, 2 at 2.38 and 2 at 2.48 Å) and 4 Os (2 at 3.01 and 2 at 3.11 Å). Os3 has 8 Si (7 at 2.37 to 2.52 and 1 at 3.07 Å) and 4 Os (3 at 3.01 and 1 at 3.04 Å). Si1 has 5 Os at 2.38 to 2.56 Å and 3 Si (1 at 2.63, 1 at 2.71 and 1 at 2.80 Å). Si2 has 5 Os (4 at 2.34 to 2.48 and 1 at 3.07 Å) and 3 Si (1 at 2.72, 1 at 2.78 and 1 at 3.01 Å). Si3 has 5 Os at 2.37 to 2.77 Å and 4 Si at 2.63 to 2.80 Å.", "Formation energy: −0.474 eV per atom, from hcp Os (space group P6_3/mmc) and Si (space group Fd-3m).", "Magnetism: no moments survive from a start with parallel spins.", "Band gap (r²SCAN+D4): 0.95 eV, direct, at Γ."]}, "run_times": {"this_calculation": ["The learned potential PET-MAD, first guess at the structure, which DFT may not use (40 atoms): 28 s on 4 vCPUs (AMD EPYC).", "r²SCAN+D4 single point (40 atoms, 16 k-points, spin-polarised): 2.0 min on 4 vCPUs (Intel Xeon).", "r²SCAN+D4 single point, 2 runs (40 atoms): 14 s (96 k-points) and 31 s (90 k-points) on 16 vCPUs (AMD EPYC).", "r²SCAN+D4 relaxation, 2 runs (40 atoms): 10 s (32 k-points, 2 steps) and 16 s (16 k-points, 6 steps) on 16 vCPUs (AMD EPYC).", "r²SCAN+D4 single point with band energies, 3 runs (40 atoms, 54 k-points): from 13 s (bands at 6 k-points) to 34 s (bands at 69 k-points) on 16 vCPUs (AMD EPYC), summing to 61 s.", "Together these used 45 vCPU-minutes."]}}